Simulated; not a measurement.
{"formula": "MnNiSb", "space_group": "F-43m", "property": "sound speeds, the Debye temperature, and rough estimates of the thermal conductivity", "method": {"name": "Christoffel's equation for sound, starting from the crystal as relaxed in r²SCAN", "program": "VASP 6.6.1", "run_in": "r²SCAN", "by_quantity": ["Debye temperature, longitudinal speed of sound, transverse speed of sound: r²SCAN, from the elastic constants"], "in_general": "The elastic constants, from strained cells in the ground state's own method, give the speeds and the Debye temperature. Cahill's model gives the conductivity of a glass, and Slack's formula a rough one for the crystal, with no scattering calculated and the anharmonicity guessed from Poisson's ratio. In our test on 51 measured crystals, with r²SCAN's elastic constants, Slack's was typically off by a factor of 2.6, either way. The ground state's own program gives the stresses. Our own scripts fit the elastic constants to them, and apply the published formulas."}, "values": {"longitudinal_sound_speed_of_a_polycrystal_in_km/s": 4.92, "shear_sound_speed_of_a_polycrystal_in_km/s": 2.71, "Debye_mean_of_the_sound_speeds_in_km/s": 3.01, "highest_sound_speed_in_any_direction_in_km/s": 4.98, "lowest_sound_speed_in_any_direction_in_km/s": 2.57, "acoustic_impedance_of_a_polycrystal_in_MRayl": 37.6, "Debye_temperature_from_the_elastic_constants_in_K": 349, "least_lattice_thermal_conductivity_at_300_K_by_Cahill's_model_in_W/(m_K)": 0.79, "lattice_thermal_conductivity_at_300_K_by_Slack's_formula_in_W/(m_K)": null}, "structure": {"cell": {"a": 5.893}, "sites": [["Mn", "4a", 0, 0, 0], ["Ni", "4c", 0.25, 0.25, 0.25], ["Sb", "4b", 0.5, 0.5, 0.5]], "relaxed_in": "r²SCAN", "starting_structure": "a measured one from the Crystallography Open Database"}, "notes_on_the_results": {"notes": ["Sound, from the elastic constants by VASP's r²SCAN: in a polycrystal 4.92 km/s lengthwise and 2.71 in shear, from a bulk modulus of 110 GPa, a shear modulus of 55.9 GPa and a density of 7.64 g/cm³. Its acoustic impedance is 37.6 MRayl.", "The three waves' speeds in km/s are 4.82, 2.80 and 2.80 along a. Over all directions they range from 2.57 to 4.98.", "Debye temperature: 349 K, from a mean speed of 3.01 km/s, which is over the single crystal's directions and weights the slowest waves most.", "Cahill's model gives 0.79 W/(m K) at 300 K for the conductivity that its lattice would have as a glass, which is roughly the least that it could have.", "In r²SCAN it is a metal, whose electrons carry and scatter heat, so Slack's estimate is left out."]}, "run_times": {"this_calculation": ["The learned potential PET-OMat, finite-difference Hessian to precondition DFT's relaxation, 3 runs (3 atoms): 1 to 11 s each on 4 vCPUs (AMD EPYC), summing to 22 s.", "VASP, r²SCAN relaxation in a fixed cell for the elastic constants, 2 runs (3 atoms, 18×18×18 k-mesh, spin-polarised, 3 steps): 21 to 26 min each on 32 vCPUs.", "VASP, r²SCAN relaxation in a fixed cell for the elastic constants (3 atoms, 18×18×18 k-mesh, spin-polarised, 1 step): 3.5 min on 16 vCPUs (AMD EPYC).", "Together these used 26 vCPU-hours."]}}